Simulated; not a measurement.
{"formula": "Na2V(CO3)(PO4)", "space_group": "P2_1", "property": "magnetic ground state among collinear orders", "method": {"name": "r²SCAN+U (U = 1 eV on V)", "program": "dft", "known_error": "On oxides and halides with a U in our tests, it told rightly whether a magnet has a net moment or is an antiferromagnet in 158 of 184, missed measured ordered moments by 0.3 μB on average, and gave an order to 10 of 11 that really have none. Its competing phases and elements may have used any of our builds. Put on one zero, their energies agreed within 0.13 meV per atom in nine of ten, but about one magnetic run in fifty ended in another state."}, "notes": ["The moments are spins alone, and a site's is that within a sphere whose radius is about 0.4 of its atom's shortest bond.", "In our tests on oxides, the gap in r²SCAN with a U missed measured ones by 0.5 eV on average, and was about as often too wide as too narrow."], "caution": "Some of these results are doubtful; see the notes after them.", "values": {"magnetic_order": "ferromagnetic", "kind_of_order_is_decided_in_this_method": false, "net_moment_μB_per_formula_unit": 2.0, "magnetisation_T": 0.16, "site_moments_μB": {"V": 1.54}, "list_of_orders": [{"order": "parallel spins", "energy_meV_per_magnetic_atom": 0}, {"order": "spins opposed in none of the V–V pairs at 4.89 Å, none at 5.18 Å and all at 7.13 Å", "energy_meV_per_magnetic_atom": 0.0}, {"order": "spins opposed in half of the V–V pairs at 4.89 Å, 3/4 at 5.18 Å and half at 7.13 Å", "energy_meV_per_magnetic_atom": 0.0}, {"order": "spins opposed in half of the V–V pairs at 4.89 Å, 1/4 at 5.18 Å and half at 7.13 Å", "energy_meV_per_magnetic_atom": 0.1}, {"order": "spins opposed in all of the V–V pairs at 4.89 Å, half at 5.18 Å and none at 7.13 Å", "energy_meV_per_magnetic_atom": 0.2}]}, "structure": {"cell": {"a": 5.186, "b": 6.395, "c": 8.935, "beta": 91.69}, "sites": [["Na", "2a", 0.2198, 0, 0.0834], ["Na", "2a", 0.2564, 0.2564, 0.7291], ["V", "2a", 0.2148, 0.4688, 0.3381], ["C", "2a", 0.2904, 0.4776, 0.0683], ["P", "2a", 0.2834, 0.9752, 0.424], ["O", "2a", 0.0583, 0.477, 0.121], ["O", "2a", 0.1223, 0.9857, 0.5644], ["O", "2a", 0.2089, 0.7861, 0.3234], ["O", "2a", 0.2297, 0.1652, 0.3207], ["O", "2a", 0.332, 0.459, 0.9314], ["O", "2a", 0.4291, 0.4614, 0.5328], ["O", "2a", 0.4742, 0.4932, 0.1702]], "relaxed_in": "r²SCAN+U (U = 1 eV on V)", "starting_structure": "a calculated one from the Materials Project"}, "ground_state": {"method": "r²SCAN+U", "program": "dft", "energy_above_hull_meV_per_atom": 18}, "notes_on_the_results": {"notes": ["By their coarse meshes of k-points, the list's energies can be several meV off.", "The lowest orders that were compared lie within 1 meV per magnetic atom of each other, so in this method the crystal would order only below about 10 K, if at all, unless other pairs of spins couple more strongly.", "Another structure of this formula, one from the Materials Project in space group P2_1/m, lies 9 meV per atom below the crystal.", "The magnetic order is undecided, since the lowest states are too close to rank with confidence. One of them has opposed spins and no net moment, and the values are for another.", "This is the lowest state found from 11 collinear starts. The list's distances and energies, per V, are from rougher runs with fewer k-points, on the structure relaxed from parallel spins. With the full k-points, and relaxed only where that promised a gain, the best other state lies within 0.1 meV per V of it. In the rougher runs, an opposed order at +0.1 meV per V has a gap in r²SCAN+U that is 0.19 eV wider than parallel spins'. The list leaves out further states, from +0.2 up.", "The electrons with a U may settle in several states, and this is the lowest that a search found in this cell."]}}